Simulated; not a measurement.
{"formula": "Cs2NbI5Br", "space_group": "I4mm", "property": "relaxed structure and formation energy", "method": {"name": "r²SCAN+rVV10", "program": "our DFT code"}, "notes": ["A learned potential took the relaxation's first steps, and DFT finished it. No distortion of lower symmetry was looked for, except any that an order of spins or orbitals brings, so the crystal may be unstable against one.", "The values with spin–orbit coupling rest on a further run, with no atom moved and the spins started along c. All the others leave it out. In our tests on six compounds, our DFT code and VASP differed by 0.01 eV per atom on average in the coupling's effect on the formation energy.", "The hull is built from a list of measured and predicted phases of these elements, in the same method. Most of those were relaxed by a learned potential and then loosely by DFT, which in a few left the potential's cell as it was.", "In our tests the cohesive energies of 22 transition metals missed by 0.4 eV per atom on average, and a compound carries its elements' errors in proportion.", "A label such as I1 counts that element's sites, in the structure's order.", "The formation energy is relative to bcc Cs, bcc Nb, solid I₂ and solid Br₂.", "Our list of phases has no other structure of this formula, so none was compared.", "Its gap is called direct or indirect in the zone of the magnetic cell, which is twice as large as the crystal's primitive cell and folds its bands.", "Without a U, the gap in r²SCAN+rVV10 of a compound with moments on an open d shell can be several times too narrow.", "r²SCAN+rVV10 can choose the wrong magnetic order, or give one to a crystal that really has none."], "structure": {"cell": {"a": 8.286, "c": 10.782}, "sites": [["Cs", "4b", 0, 0.5, 0], ["Nb", "2a", 0, 0, 0.2457], ["I", "2a", 0, 0, 0.503], ["I", "8c", 0.2419, 0.2419, 0.2501], ["Br", "2a", 0, 0, 0.0112]], "relaxed_in": "r²SCAN+rVV10", "before_relaxation": {"source": "a calculated one from the Alexandria database", "space_group": "I4mm", "cell": {"a": 8.379, "c": 11.518}, "sites": [["Cs", "4b", 0, 0.5, 0], ["Nb", "2a", 0, 0, 0.2475], ["I", "2a", 0, 0, 0.4921], ["I", "8c", 0.2393, 0.2393, 0.2497], ["Br", "2a", 0, 0, 0.0237]]}}, "values": {"formation_energy_eV_per_atom": -1.238, "energy_above_hull_meV_per_atom": 0, "cohesive_energy_eV_per_atom": 3.14, "band_gap_eV": 0.38, "gap_is_direct": true, "least_direct_gap_eV": 0.38, "density_g_per_cm3": 4.81, "volume_Å3_per_atom": 41.12, "magnetic_order": "antiferromagnetic", "kind_of_order_is_decided_in_this_method": true, "net_moment_μB_per_formula_unit": 0.0, "formation_energy_with_spin_orbit_eV_per_atom": -1.227, "band_gap_with_spin_orbit_eV": 0.36, "dimensions_of_bonding": 3, "is_polar": true, "nearest_neighbours_Å": {"Nb–Br": 2.53, "Nb–I": 2.77, "Cs–I": 3.98}, "neighbours": {"Cs": "10 I (8 at 3.98 and 2 at 4.14 Å) and 2 Br at 4.14 Å [CsI₁₀Br₂ cuboctahedron]", "Nb": "1 Br at 2.53 Å and 5 I (1 at 2.77 and 4 at 2.84 Å) [NbBrI₅ octahedron]", "I1": "1 Nb at 2.77 Å and 4 Cs at 4.14 Å", "I2": "1 Nb at 2.84 Å and 4 Cs at 3.98 Å", "Br": "1 Nb at 2.53 Å and 4 Cs at 4.14 Å"}, "lowest_mixture_of_other_formulas": [{"formula": "Cs2NbI6", "space_group": "I4/mmm", "share_of_atoms": 0.833, "formation_energy_eV_per_atom": -1.168, "structure_is_from": "Alexandria"}, {"formula": "Cs2NbBr6", "space_group": "Fm-3m", "share_of_atoms": 0.167, "formation_energy_eV_per_atom": -1.593, "structure_is_from": "Alexandria"}], "energy_above_that_mixture_meV_per_atom": 0}, "notes_on_the_results": {"notes": ["The relaxed crystal is itself among the listed phases, one from Alexandria.", "Spin–orbit coupling changes the gap by at most a third, and on average narrows the direct gaps by under a third of the least one, so the bands are taken not to be inverted by it."], "on_the_method": {"known_error": "On compounds with a large volume per atom in our tests, it missed measured formation enthalpies by 0.06 eV per atom and volumes by 1.7% on average. Its competing phases and elements may have used any of our builds. Put on one zero, their energies agreed within 0.13 meV per atom in nine of ten, but about one magnetic run in fifty ended in another state."}}, "run_times": {"relaxation_and_ground_state": ["The learned potential PET-MAD, first guess at the structure, which DFT may not use (9 atoms): 11 s on 4 vCPUs (Intel Xeon).", "Our DFT code, r²SCAN+rVV10 single point, 7 runs: from 19 s (9 atoms, 45 k-points, light settings) to 44 s (18 atoms, 3×3×3 k-mesh, spin-polarised, light settings) on 4 vCPUs (Intel Xeon), summing to 3.9 min.", "Our DFT code, r²SCAN+rVV10 single point (18 atoms, 32 k-points, spin-polarised, light settings): 14 s on 16 vCPUs (Intel Xeon).", "Our DFT code, r²SCAN+rVV10 relaxation, 4 runs (spin-polarised): from 12 s (9 atoms, 5×5×5 k-mesh, 2 steps) to 19 s (18 atoms, 64 k-points, 2 steps) on 16 vCPUs (AMD EPYC), summing to 59 s.", "Our DFT code, r²SCAN+rVV10 single point with band energies, 4 runs (18 atoms, spin-polarised): from 24 s (32 k-points, bands at 8 k-points) to 87 s (64 k-points, bands at 58 k-points) on 16 vCPUs, summing to 3.6 min.", "Our DFT code, r²SCAN+rVV10+SOC single point with band energies, 2 runs (18 atoms, 32 k-points): 38 s (with a search for the band edges over many further k-points) and 56 s (bands at 8 k-points) on 16 vCPUs (AMD EPYC).", "Together these used 2.0 vCPU-hours."]}}